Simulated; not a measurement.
{"formula": "Na2S", "space_group": "Fm-3m", "property": "relaxed structure and ground state", "method": {"name": "vdW-DF-cx", "program": "VASP 6.6.1", "in_general": "The crystal is relaxed with density functional theory in VASP, a plane-wave PAW code, using vdW-DF-cx, a nonlocal van der Waals functional, with spin. DFT starts from a learned potential's guess (PET-MAD or PET-OMat) where that lies near the starting structure, and from the starting structure too where the guess goes far. A few collinear magnetic orders are tried wherever a moment survives, and the relaxation keeps the starting symmetry unless such an order lowers it. All this is at 0 K, for perfectly ordered crystals, without zero-point energy, spin–orbit coupling or a Hubbard U. VASP gives the energies, forces and stresses, and our own optimiser moves the atoms and the cell, with the stress corrected for the finite cutoff."}, "values": {"volume_Å3_per_atom": 23.58, "density_g_per_cm3": 1.83, "formation_energy_eV_per_atom": -1.109, "band_gap_eV": 2.49, "least_direct_gap_eV": 2.49, "magnetic_order": "none"}, "structure": {"cell": {"a": 6.565}, "sites": [["Na", "8c", 0.25, 0.25, 0.25], ["S", "4a", 0, 0, 0]], "relaxed_in": "vdW-DF-cx", "starting_structure": "a measured one from the Crystallography Open Database", "before_relaxation": {"space_group": "Fm-3m", "cell": {"a": 6.547}, "sites": [["Na", "8c", 0.25, 0.25, 0.25], ["S", "4a", 0, 0, 0]]}}, "measured": ["Measured at an unlisted temperature: a = 6.547 Å (Bonneau et al., Inorganic Chemistry 31, 2127, 1992; COD 4344366). The relaxed volume is 0.8% larger."], "notes_on_the_results": {"notes": ["Relaxed Na₂S: space group Fm-3m, 3 atoms in the primitive cell, 23.58 Å³ per atom, 1.83 g/cm³", "Neighbours: Na has 4 S at 2.84 Å [NaS₄ tetrahedron]. S has 8 Na at 2.84 Å [SNa₈ cube]. The shortest Na–Na distance is 3.28 Å.", "Formation energy: −1.109 eV per atom, from bcc Na (space group Im-3m) and orthorhombic S₈ (space group Fddd).", "Magnetism: no moments survive from a start with parallel spins.", "Band gap (vdW-DF-cx): 2.49 eV, direct, at Γ."]}, "run_times": {"this_calculation": ["VASP, vdW-DF-cx single point, 2 runs (3 atoms): 10 s (4×4×4 k-mesh, spin-polarised, light settings) and 16 s (7×7×7 k-mesh) on 16 vCPUs (AMD EPYC).", "The learned potential PET-OMat, finite-difference Hessian to precondition DFT's relaxation (3 atoms): 11 s on 4 vCPUs (AMD EPYC).", "VASP, vdW-DF-cx relaxation (3 atoms, 4×4×4 k-mesh, 3 steps): 17 s on 16 vCPUs (AMD EPYC).", "VASP, vdW-DF-cx single point with band energies (3 atoms, 5×5×5 k-mesh, bands at 56 k-points): 20 s on 16 vCPUs (AMD EPYC).", "Together these used 18 vCPU-minutes."]}}